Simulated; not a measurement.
{"formula": "PrAuAl", "space_group": "Pnma", "property": "orbital make-up of the electronic states", "method": {"name": "r²SCAN, with Löwdin's projections of the states", "program": "our DFT code", "known_error": "In our tests on 61 crystals, our DFT code and VASP agreed within 0.05 eV on a centre and 1 point on a share nine times in ten, but another choice of orbitals often changes a share by 10 to 60% of itself, and typically moves a centre by 0.1 eV, or by 0.3 for an early metal's d and 0.7 for a metal's p."}, "notes": ["Our DFT code projects the states on free atoms' orbitals, made orthogonal by Löwdin's method, and our own script averages over energy, so counts and shares are approximate.", "A shell's centre is the mean energy of the middle 80% of its filled states, over all its element's atoms, and its marks are the means around their 10% and 90% points. Its count includes its share of the bonds, so a formally empty shell has one too.", "Energies are from the Fermi level, and states are counted down to −12 eV, or −17 for Pr 5d and Al 3p. A shell may have gaps between its marks, so its centre is a mean and needn't be a level. Weight in a distant band can pull a mark far out, and the centre too.", "Densities of states are of both spins, and are converged to about 5%, except beside narrow peaks and in dips. Those at the Fermi level are averaged over about 0.1 eV, so beside a steep edge they take in its tail.", "The rest of the states lies in shells that aren't named, such as most elements' outer s, or in no orbital, as between the atoms. Most metals' empty p shells aren't projected on, so their neighbours' counts and shares take in part of that weight.", "The d shell of Pr is wide enough to take in part of the neighbours' states, so its weight in the filled states and at the Fermi level can be too high.", "These states are calculated without spin–orbit coupling, which would split Au 5d.", "The remaining notes are on the crystal's structure and ground state.", "Pr is calculated as trivalent, with its 4f electrons held in the core, so their moment and levels are left out. Its PAW file is pslibrary's, regenerated with an added f projector that was set by agreement with VASP.", "The ground state's values with spin–orbit coupling are our DFT code's without it, plus the changes that VASP finds in r²SCAN, since our DFT code can't add it with our PAW files that hold 4f electrons in the core."], "caution": "The crystal's structure or ground state is in some doubt; see the notes after the results.", "values": {"filled_shells": {"Pr 5d": {"electrons_per_atom": 2.3, "centre_eV": -2.24, "lower_mark_eV": -6.0, "upper_mark_eV": -0.2}, "Au 5d": {"electrons_per_atom": 9.5, "centre_eV": -5.13, "lower_mark_eV": -5.9, "upper_mark_eV": -4.3}, "Al 3p": {"electrons_per_atom": 2.4, "centre_eV": -2.33, "lower_mark_eV": -5.8, "upper_mark_eV": -0.3}}, "states_at_the_fermi_level_per_eV_per_atom": 0.75, "mean_states_per_eV_per_atom_in_ranges_from_the_fermi_level": {"−1.5 to 0 eV": 0.64, "−0.3 to 0 eV": 0.77, "0 to 0.3 eV": 0.51, "0 to 1.5 eV": 0.59}, "shares_at_the_fermi_level_percent": {"Pr 5d": 48, "Al 3p": 34, "Au 5d": 6, "the rest": 12}, "states_at_the_fermi_level_per_eV_per_atom_of_its_element": {"Pr 5d": 1.08, "Au 5d": 0.13, "Al 3p": 0.78}}, "structure": {"cell": {"a": 7.578, "b": 4.594, "c": 7.784}, "sites": [["Pr", "4c", 0.0106, 0.25, 0.1938], ["Au", "4c", 0.3012, 0.25, 0.9087], ["Al", "4c", 0.1728, 0.25, 0.5818]], "relaxed_in": "r²SCAN", "starting_structure": "a calculated one from the Materials Project"}, "ground_state": {"method": "r²SCAN", "program": "our DFT code", "energy_above_hull_meV_per_atom": 0, "magnetic_order_without_4f_moments": "none"}, "notes_on_the_results": {"notes": ["Within 1.5 eV of the Fermi level the density of states, per eV and atom and averaged over about 0.1 eV, is highest (1.07) at +0.80 eV. It stays above half of that from +0.68 to +1.38 eV. Within 1.5 eV of the Fermi level it is lowest (0.30) at +0.50 eV.", "The remaining notes are on the crystal's structure and ground state.", "Learned potentials relaxed some other structures of this formula and put them higher, and DFT didn't calculate them, so one may still be lower."]}, "run_times": {"this_property": ["Our DFT code, r²SCAN single point with density of states (12 atoms, 200 k-points, 1,134-point k-mesh for the density of states): 37 s on 16 vCPUs (AMD EPYC)."]}}